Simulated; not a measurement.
{"formula": "ScRh3Sn2", "space_group": "P-3m1", "property": "relaxed structure and formation energy", "method": {"name": "r²SCAN", "program": "dft", "known_error": "On alloys and other crystals with few anions or none in our tests, it missed measured formation enthalpies by 0.05 eV per atom and volumes by 1.5% on average. Its competing phases and elements may have used any of our builds. Put on one zero, their energies agreed within 0.13 meV per atom in nine of ten, but about one magnetic run in fifty ended in another state."}, "notes": ["A learned potential took the relaxation's first steps, and DFT finished it. No distortion of lower symmetry was looked for, except any that an order of spins or orbitals brings, so the crystal may be unstable against one.", "The values with spin–orbit coupling rest on a further run, with no atom moved. All the others leave it out.", "The hull is built from a list of measured and predicted phases of these elements, in the same method. Most of those were relaxed by a learned potential and then loosely by DFT, which in a few left the potential's cell as it was.", "In our tests the cohesive energies of 22 transition metals missed by 0.4 eV per atom on average, and a compound carries its elements' errors in proportion.", "The states at the Fermi level are averaged over about 0.1 eV.", "A label such as Rh1 counts that element's sites, in the structure's order.", "The formation energy is relative to hcp Sc (ferromagnetic in r²SCAN, unlike the real metal; the moments lower that metal by about 40 meV per Sc atom), fcc Rh and grey Sn.", "Our list of phases has no other structure of this formula, so none was compared.", "r²SCAN puts grey tin, the reference for Sn, about 0.1 eV per atom too far below white tin, the metal (against the real difference in Mehl et al., arXiv:2010.07168). So a metal's formation energy can be about 0.1 eV too high for each Sn atom, as our fit to measured intermetallics also finds, with a wide scatter. That changes its energy above the hull only where elemental Sn is a competing phase."], "caution": "Some of these results are doubtful; see the notes after them.", "structure": {"cell": {"a": 4.563, "c": 5.559}, "sites": [["Sc", "1a", 0, 0, 0], ["Rh", "1b", 0, 0, 0.5], ["Rh", "2d", "1/3", "2/3", 0.2143], ["Sn", "2d", "1/3", "2/3", 0.6976]], "relaxed_in": "r²SCAN", "before_relaxation": {"source": "a calculated one from the Alexandria database", "space_group": "P-3m1", "cell": {"a": 4.604, "c": 5.58}, "sites": [["Sc", "1a", 0, 0, 0], ["Rh", "1b", 0, 0, 0.5], ["Rh", "2d", "1/3", "2/3", 0.209], ["Sn", "2d", "1/3", "2/3", 0.6971]]}}, "values": {"formation_energy_eV_per_atom": -0.73, "energy_above_hull_meV_per_atom": 60, "cohesive_energy_eV_per_atom": 5.21, "band_gap_eV": 0.0, "states_at_fermi_level_per_eV_per_atom": 0.63, "unenhanced_sommerfeld_coefficient_mJ_per_K2_per_mol_of_atoms": 1.48, "density_g_per_cm3": 9.79, "volume_Å3_per_atom": 16.71, "magnetic_order": "none", "formation_energy_with_spin_orbit_eV_per_atom": -0.725, "band_gap_with_spin_orbit_eV": 0.0, "states_at_fermi_level_with_spin_orbit_per_eV_per_atom": 0.63, "dimensions_of_bonding": 3, "is_polar": false, "nearest_neighbours_Å": {"Rh–Sn": 2.68, "Sc–Rh": 2.78}, "neighbours": {"Sc": "8 Rh (2 at 2.78 and 6 at 2.89 Å) and 6 Sn at 3.13 Å", "Rh1": "2 Sc at 2.78 Å, 6 Sn at 2.85 Å and 6 Rh at 3.08 Å", "Rh2": "5 Sn (3 at 2.68, 1 at 2.69 and 1 at 2.87 Å), 3 Sc at 2.89 Å and 3 Rh at 3.08 Å", "Sn": "8 Rh at 2.68 to 2.87 Å and 3 Sc at 3.13 Å"}, "shortest_distances_of_other_pairs_Å": {"Sn–Sn": 3.43}, "lowest_mixture_of_other_formulas": [{"formula": "ScRh2Sn", "space_group": "I4/mmm", "share_of_atoms": 0.667, "formation_energy_eV_per_atom": -0.942, "structure_is_from": "OQMD"}, {"formula": "RhSn", "space_group": "Pnma", "share_of_atoms": 0.333, "formation_energy_eV_per_atom": -0.488, "structure_is_by_analogy": true}], "energy_above_that_mixture_meV_per_atom": 60}, "notes_on_the_results": {"notes": ["In a separate calculation of its elastic constants at 0 K, a strain lowered the structure's energy, so it came out mechanically unstable. These values are for it undistorted.", "The RhSn in the mixture lies 27 meV per atom below a measured form, which is in space group P2_13 (COD 1538742).", "No lower state came from starting with parallel or opposed spins."]}, "run_times": {"relaxation_and_ground_state": ["The learned potential PET-MAD, first guess at the structure, which DFT may not use (6 atoms): 12 s on 4 vCPUs (Intel Xeon).", "r²SCAN single point, 11 runs: from 6 s (6 atoms, 448 k-points, light settings) to 25 s (12 atoms, 243 k-points, spin-polarised, light settings) on 4 vCPUs (AMD EPYC), summing to 2.1 min.", "r²SCAN single point (12 atoms, 224 k-points, spin-polarised, light settings): 15 s on 16 vCPUs (AMD EPYC).", "r²SCAN relaxation (6 atoms, 448 k-points, 6 steps): 18 s on 4 vCPUs (AMD EPYC).", "r²SCAN relaxation (6 atoms, 972 k-points, 4 steps): 7 s on 16 vCPUs (AMD EPYC).", "r²SCAN single point with band energies (6 atoms, 525 k-points, bands at 231 k-points): 16 s on 4 vCPUs (AMD EPYC).", "r²SCAN single point with density of states (6 atoms, 243 k-points, 1,944-point k-mesh for the density of states): 14 s on 4 vCPUs (AMD EPYC).", "r²SCAN+SOC single point with density of states (6 atoms, 243 k-points, 1,944-point k-mesh for the density of states): 16 s on 16 vCPUs (AMD EPYC).", "Together these used 23 vCPU-minutes."]}}